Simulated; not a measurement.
{"formula": "Rb2Ca2AsP", "space_group": "P4mm", "property": "electric field gradients and quadrupole couplings", "method": {"name": "r²SCAN+rVV10", "program": "dft", "known_error": "In our tests on 74 crystals, 83 quadrupole couplings of various elements lay typically 10% from the measured ones, and within 25% four times in five, though small ones can be far off."}, "notes": ["The gradients are for atoms at rest. Vzz is the tensor's principal value of largest size. A coupling is the size of eQVzz/h, for the isotope's tabulated quadrupole moment Q (Stone, IAEA, INDC(NDS)-0833, 2021). A site's number counts its element's sites in the structure's order.", "The remaining notes are on the crystal's structure and ground state.", "The gap in r²SCAN+rVV10 is typically 20 to 30% too narrow, by our tests."], "values": {"sites": {"Rb1": {"Vzz_1e21_V_per_m2": -2.05, "asymmetry": 0.0, "isotope": "87Rb", "quadrupole_coupling_size_MHz": 6.62, "highest_NQR_line_MHz": 3.31}, "Rb2": {"Vzz_1e21_V_per_m2": -1.78, "asymmetry": 0.0, "isotope": "87Rb", "quadrupole_coupling_size_MHz": 5.75, "highest_NQR_line_MHz": 2.87}, "Ca": {"Vzz_1e21_V_per_m2": 2.27, "asymmetry": 0.36, "isotope": "43Ca", "quadrupole_coupling_size_MHz": 2.24, "highest_NQR_line_MHz": 0.473}, "As": {"Vzz_1e21_V_per_m2": 3.43, "asymmetry": 0.0, "Vzz_axis": "along c", "isotope": "75As", "quadrupole_coupling_size_MHz": 25.8, "highest_NQR_line_MHz": 12.9}, "P": {"Vzz_1e21_V_per_m2": 1.26, "asymmetry": 0.0}}}, "structure": {"cell": {"a": 5.067, "c": 7.796}, "sites": [["Rb", "1a", 0, 0, 0], ["Rb", "1b", 0.5, 0.5, 0.2514], ["Ca", "2c", 0.5, 0, 0.6313], ["As", "1a", 0, 0, 0.4397], ["P", "1b", 0.5, 0.5, 0.8087]], "relaxed_in": "r²SCAN+rVV10", "starting_structure": "a calculated one from the Open Quantum Materials Database"}, "ground_state": {"method": "r²SCAN+rVV10", "program": "dft", "energy_above_hull_meV_per_atom": 1, "magnetic_order": "none"}, "notes_on_the_results": {"notes": ["By Löwdin's projections, As's p orbital along the axis of Vzz holds 1.48 electrons, and the two across it 1.52 each on average. These counts move charge from anions to cations, so they compare only between sites with like neighbours, and to about 0.03 electron. In our tests an imbalance of under 0.2 electron followed the gradient poorly."]}, "run_times": {"this_property": ["r²SCAN+rVV10 single point with electric field gradients (6 atoms, 192 k-points): 8 s on 4 vCPUs (AMD EPYC).", "r²SCAN+rVV10 single point (6 atoms, 192 k-points): 32 s on 4 vCPUs (Intel Xeon).", "Together these used 2.7 vCPU-minutes."]}}